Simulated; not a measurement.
{"formula": "Hg4TeSe3", "space_group": "Pmn2_1", "property": "lattice thermal conductivity", "of": {"temperature_K": 300}, "method": {"name": "harmonic phonons by finite displacements in r²SCAN+rVV10", "program": "Our DFT code for the forces and phonopy 4.13 for the interpolation, with our own scripts for the force constants and sums", "known_error": "In our tests of r²SCAN, 11 of 136 crystals with a measured structure had an imaginary mode, and in 7 crystals whose lowest mode was at 20i to 73i cm⁻¹, VASP's lay within 9 cm⁻¹ of it."}, "notes": ["The electrons are smeared by 0.15 eV, which weakens any anomaly that comes from the Fermi surface.", "In a metal an imaginary mode can depend on the functional: in our test on a compound without moments, one of about 70i cm⁻¹ in r²SCAN was a real 75 in PBEsol.", "The k-points can move a metal's low modes far: in our tests a denser mesh raised one by half in one metal, and made a large imaginary one real in another.", "Wavevectors q are in the reciprocal axes of the conventional cell.", "The values leave out spin–orbit coupling.", "The remaining notes are on the crystal's structure and ground state.", "The ground state's band edges weren't searched for again with spin–orbit coupling, so its gap with that may be too wide. The ground state's two gaps alone don't show whether spin–orbit coupling has inverted the bands."], "caution": "The crystal's structure or ground state is in some doubt; see the notes after the results.", "values": {"conductivity_W_per_m_K": null}, "structure": {"cell": {"a": 8.812, "b": 7.63, "c": 7.231}, "sites": [["Hg", "2a", 0, 0.1567, 0], ["Hg", "2a", 0, 0.8169, 0.4821], ["Hg", "4b", 0.2425, 0.661, 0.9761], ["Te", "2a", 0, 0.1645, 0.6102], ["Se", "2a", 0, 0.825, 0.1116], ["Se", "4b", 0.2473, 0.3343, 0.1078]], "relaxed_in": "r²SCAN+rVV10", "starting_structure": "a calculated one from the Alexandria database"}, "ground_state": {"method": "r²SCAN+rVV10", "program": "our DFT code", "energy_above_hull_meV_per_atom": 27, "magnetic_order": "none"}, "notes_on_the_results": {"notes": ["No conductivity was calculated, since the Boltzmann equation needs every phonon to be real.", "There are imaginary modes at 1 of the 8 wavevectors that were calculated. The lowest calculated mode is 6i cm⁻¹ at q = (0, 1/2, 0). It has 85% of its kinetic energy on Hg and 11% on Se. Hg moves furthest. So the crystal, as calculated, would probably distort at 0 K, unless zero-point motion prevents it. Heat can make such a structure stable, which harmonic phonons can't show.", "The remaining notes are on the crystal's structure and ground state.", "The ground state's bands, in r²SCAN+rVV10, touch or overlap only slightly, and that functional can close a real gap."]}, "run_times": {"this_property": ["Our DFT code, r²SCAN+rVV10 single point, 164 runs: from 38 s (16 atoms, 128 k-points) to 3.6 min (32 atoms, 64 k-points) on 16 vCPUs, summing to 5.6 h.", "phonopy, phonon spectrum and thermal properties from given force constants (16 atoms): 2 s on 4 vCPUs (AMD EPYC).", "phonopy, phonon density of states from given force constants (16 atoms): 2 s on 4 vCPUs (AMD EPYC).", "Together these used 90 vCPU-hours."]}}